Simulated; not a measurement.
{"formula": "YCoGe2", "space_group": "Immm", "property": "optical response and colour of a metal", "method": {"name": "r²SCAN", "program": "dft", "known_error": "In our tests on 21 metals, its reflectance near 633 nm missed the measured one by 4 percentage points in the median, but by 19 to 28 in copper, TiN and AuAl₂, and in an earlier test by 38 in VN."}, "notes": ["The spectrum is that of independent particles, without local fields or spin–orbit coupling. The free electrons' damping isn't calculated, but taken as 0.1 eV. The transitions between bands are smeared by 0.1 eV, and their lifetimes, which would smooth peaks and dips, are left out.", "A reflectance is a flat surface's at normal incidence, and the colour is that of its mirror reflection in daylight. They and ε are means over polarisations. The film is free-standing and has that mean ε, and the sunlight is AM1.5G. The sphere is far smaller than the wavelength, and a value for a range is a mean over photon energy.", "The lowest plasmon is taken as the first energy at which ε₁ rises through zero with an ε₂ under 2, or under 5 if that zero is sharp. The strongest peak of energy loss can lie far higher. Over 8 eV ε₁ often grazes zero, so the plasmon can be many eV wide, and another zero could have counted. Its energy hasn't been tested against measurement.", "The remaining notes are on the crystal's structure and ground state.", "r²SCAN puts the magnetic metals Cr, Fe and Co too low in energy beside many of their compounds, so one that has been made can seem unstable, most of all where that element is among its competing phases."], "values": {"unscreened_plasma_energy_of_free_electrons_eV": 2.84, "least_unscreened_plasma_energy_over_polarisations_eV": 1.65, "polarisation_of_plasmon_and_onset": "along a", "lowest_plasmon_eV": 16.97, "interband_onset_eV": null, "reflectance_percent": {"450 nm": 45, "550 nm": 46, "633 nm": 45, "650 nm": 45}, "permittivity_at_633_nm": {"ε1": 8.0, "ε2": 16}, "interband_ε2": {"0.5 eV": 44, "0.75 eV": 36, "1 eV": 28, "1.25 eV": 21, "1.5 eV": 18, "2 eV": 16, "3 eV": 16, "5 eV": 12}, "colour_CIELAB": {"L*": 73, "a*": -1, "b*": 1, "C*": 1}, "sunlight_absorbed_by_an_opaque_piece_percent": 50, "daylight_through_a_10_nm_film_percent": 26, "width_of_hyperbolic_range_eV": 0.0, "absorption_of_a_small_sphere_in_water_um2_per_um3": {"400 to 700 nm": 12, "700 to 1350 nm": 6.3}, "mean_interband_ε2_from_800_to_2500_nm": 28}, "structure": {"cell": {"a": 4.146, "b": 8.587, "c": 15.566}, "sites": [["Y", "4g", 0, 0.2383, 0], ["Y", "4i", 0, 0, 0.2082], ["Co", "8l", 0, 0.2484, 0.3532], ["Ge", "4i", 0, 0, 0.4163], ["Ge", "4j", 0.5, 0, 0.0794], ["Ge", "8l", 0, 0.3392, 0.196]], "relaxed_in": "r²SCAN", "starting_structure": "a calculated one from the Open Quantum Materials Database"}, "ground_state": {"method": "r²SCAN", "program": "dft", "energy_above_hull_meV_per_atom": 16, "magnetic_order": "none"}, "notes_on_the_results": {"notes": ["The free electrons' plasma energy is 2.84 eV (4.2 along a, 1.6 along b and 1.9 along c). The plasmon is given for light polarised along a, where the crystal conducts best. That polarisation's ε₁ first rises through zero at 1.14 eV, but with an ε₂ of 14 that is too damped to count as a plasmon. The lowest zero that is sharp, or has little loss, is the plasmon at 16.97 eV.", "For light polarised along a, the ε₂ of the transitions between bands is already over 1 at 0.3 eV, the lowest energy that is looked at, so no onset is given. A clear window, in which it stays under 1 just above the plasmon, is looked for only where the plasmon lies under 5 eV.", "At 633 nm, depending on the polarisation, it reflects 43% along a, 46% along b and 45% along c, a contrast of 3 points.", "The absorption of a small sphere of it in water has no strong, clear peak between 0.5 and 5 eV, but rises to 46 μm² per μm³ by 5 eV. The sphere's plasmon needs ε₁ near −3.5 and a small ε₂.", "From 0.3 eV, the lowest energy that is looked at, to 1.30 eV, ε₁ is negative for one polarisation and positive for another, and that is the widest of several such stretches. But to count as hyperbolic it has to be larger in size than ε₂ in both, and no such range is 0.05 eV wide. Within that stretch it comes nearest at 0.40 eV, where ε is −84 + 56i along a, −4.6 + 74i along b and 34 + 62i along c.", "The remaining notes are on the crystal's structure and ground state.", "Another structure of this formula, one from the Materials Project in space group Cmcm, lies 8 meV per atom below the crystal."]}, "run_times": {"this_property": ["r²SCAN single point with independent-particle optics (16 atoms, 225 k-points, 236 bands, k·p interpolation between the k-points): 6.2 min on 4 vCPUs (Intel Xeon)."]}}